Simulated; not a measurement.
{"formula": "NiIn10S10", "space_group": "Pbam", "property": "effective masses", "method": {"name": "r²SCAN without spin–orbit coupling or phonons, as the bare bands' conductivity masses, averaged over each edge's carriers at 300 K", "program": "The DFT code and BoltzTraP2 26.3.1", "known_error": "We have no test on the edges of a gap that may lie between d levels, whose masses depend strongly on the functional."}, "notes": ["A carrier's mass is the harmonic mean over directions.", "The distance to the next band is the least at one k-point, among the states within 0.1 eV of the edge.", "Coordinates of k are in the reciprocal axes of the conventional cell."], "caution": "Some of these results are doubtful; see the notes after them.", "structure": {"cell": {"a": 11.32, "b": 11.999, "c": 7.346}, "sites": [["Ni", "2a", 0, 0, 0], ["In", "4f", 0, 0.5, 0.2676], ["In", "4g", 0.1596, 0.1491, 0], ["In", "4h", 0.1494, 0.2219, 0.5], ["In", "8i", 0.1197, 0.9103, 0.2433], ["S", "4g", 0.1138, 0.6072, 0], ["S", "4h", 0.0715, 0.7737, 0.5], ["S", "4h", 0.2194, 0.0322, 0.5], ["S", "8i", 0.1702, 0.3241, 0.2166]], "relaxed_in": "r²SCAN", "starting_structure": "a calculated one from the Open Quantum Materials Database"}, "values": {"electron_mass_mₑ": 0.15, "electron_masses_by_direction_mₑ": {"along c": 0.074, "along b": 0.31, "along a": 0.39}, "electron_density_of_states_mass_mₑ": 0.19, "effective_density_of_conduction_states_at_300_K_per_cm3": 2e+18, "conduction_bottom_at": "zone-boundary point k = (0, 0, 0.5)", "distance_to_the_next_conduction_band_eV": 0.73, "hole_mass_mₑ": 0.52, "hole_masses_by_direction_mₑ": {"along c": 0.22, "along a": 1.2, "along b": 1.8}, "hole_density_of_states_mass_mₑ": 0.61, "effective_density_of_valence_states_at_300_K_per_cm3": 1.2e+19, "valence_top_at": "zone-boundary point k = (0, 0, 0.5)", "distance_to_the_next_valence_band_eV": 0.13}, "ground_state": {"method": "r²SCAN", "program": "dft", "energy_above_hull_meV_per_atom": 55, "magnetic_order": "none"}, "notes_on_the_results": {"notes": ["The gap of these bands, 0.15 eV, is well under HSE06's with spin–orbit coupling, 0.33, but HSE06 can overstate the gaps of such compounds, so either may be the nearer.", "The remaining notes are on the crystal's structure and ground state.", "In r²SCAN, a gap as narrow as this crystal's is often half the real one, or less."]}, "run_times": {"this_property": ["r²SCAN single point with band energies, 6 runs (42 atoms, 24 k-points): from 42 s (bands at 16 k-points) to 5.8 min (bands at 320 k-points) on 16 vCPUs, summing to 16 min.", "BoltzTraP2, band interpolation and Boltzmann transport (42 atoms, 7 bands, 339 irreducible k-points): 7 s on 4 vCPUs (AMD EPYC).", "Together these used 4.2 vCPU-hours."]}}